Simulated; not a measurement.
{"formula": "Cs3YTh2Se6", "space_group": "C2/m", "property": "Bader charges", "method": {"name": "r²SCAN+rVV10, with Bader's analysis of the density", "program": "our DFT code", "known_error": "In our tests on over 100 crystals, our DFT code's and VASP's mean charges of an element differed by 0.01 e in the median, and by about 0.3 e at most, in perchlorates, where our DFT code's match a calculation with all the electrons."}, "notes": ["A Bader charge is not an oxidation state: in a salt it's usually smaller, and in an alloy it also counts how the atoms share the space.", "Our own script averages the atoms' charges, and gives any maximum of the density on a bond between two like atoms of a non-metal or metalloid to those atoms.", "Electrons between the atoms, as in an electride, count as an atom's unless the density has a maximum there.", "The values leave out spin–orbit coupling."], "structure": {"cell": {"a": 7.349, "b": 12.734, "c": 8.753, "beta": 106.25}, "sites": [["Cs", "2a", 0, 0, 0], ["Cs", "4g", 0, 0.3322, 0], ["Y", "2d", 0, 0.5, 0.5], ["Th", "4h", 0, 0.1665, 0.5], ["Se", "4i", 0.2361, 0, 0.6946], ["Se", "8j", 0.2288, 0.3356, 0.6939]], "relaxed_in": "r²SCAN+rVV10", "starting_structure": "a calculated one from the Alexandria database"}, "values": {"mean_charges_e": {"Cs": 0.73, "Y": 1.86, "Th": 2.07, "Se": -1.37}, "mean_basin_volumes_Å3": {"Cs": 36.9, "Y": 16.2, "Th": 23.6, "Se": 36.5}}, "ground_state": {"method": "r²SCAN+rVV10", "program": "our DFT code", "energy_above_hull_meV_per_atom": 27, "magnetic_order": "none"}, "run_times": {"this_property": ["Our DFT code, r²SCAN+rVV10 single point with Bader charges (12 atoms, 245 k-points): 31 s on 16 vCPUs (Intel Xeon)."]}}